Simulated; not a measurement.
{"material": "amorphous SiO₂/largely crystalline HfO₂ with an oxide layer of 75% Ba and 25% Nb", "family": "dipole layers between amorphous silica and largely crystalline hafnia", "design": {"dopant": "Nb", "codopant": "Ba", "share": 75}, "added_cations_1e14_per_cm2": {"Ba": 5.44, "Nb": 1.81}, "method": "Learned potentials made this structure. NEP89 quenched the two films, and PET-MAD relaxed them, and then, with every mass set to 25 u, melted the middle of the stack at 5000 K, held it at 3200 K for 4.5 ps, cooled it to 1400 K in 9 ps and then to 100 K, and relaxed it. r²SCAN at 500 eV (PAW, Γ point, dipole correction) then relaxed it for up to 12 steps, towards 0.12 eV/Å. Atoms tagged 0 stayed where the potentials put them, and those tagged 2 moved as one body. The undoped stacks' and crystalline oxides' values were calculated beforehand in the DFT code, with the same PAW files. A threshold shift is the vacuum step of a blank, which is the same stack with a layer of HfO₂, less this stack's.", "check_against_measurements": "This method missed its check: for six elements, differences between mean shifts were 0.32 V off, where 0.25 was allowed and predicting no change gives 0.44. That supports a large change's direction, and not its size. The other quantities are unchecked. No measured shift was compared for Ba. No measured shift was compared for Nb.", "limits": "There is no silicon channel, gate metal or fixed charge, and the layer was put at the interface by hand. The potentials have no explicit long-range electrostatics. PET-MAD's energies favour large dipoles more than r²SCAN's do, so it probably exaggerates differences between layers. The slab's free faces can set its gap. The melt's height is fixed by an assumed volume for each oxide, which the added thickness mostly repeats.", "note": "This is one small glass. Its step scatters from glass to glass by 0.6 to 1.2 V, depending on the layer, so only the mean of many is a prediction. A state's shares are as the DFT code divides it among the atoms, and another division would give other shares.", "zero_of_the_shifts": "The blank only adds HfO₂ to HfO₂, which should shift nothing, yet its vacuum step lies 0.26 ± 0.05 V from that of the stack with no layer, for an unknown cause. So the zero of these shifts is unsure by about that much, and those from the blank were mostly more negative than the measured ones.", "threshold_shift_of_all_cells_V": {"mean": -1.18, "standard_error": 0.075, "cells": 127, "mean_from_the_stack_with_no_layer": -0.92}, "r2SCAN": {"vacuum_step_hafnia_less_silica_eV": 0.73, "slab_gap_eV": 3.501, "highest_filled_state_shares": {"O": 0.95, "Si": 0.0, "Hf": 0.05, "Ba": 0.0, "Nb": 0.0}, "lowest_empty_state_shares": {"O": 0.51, "Si": 0.14, "Hf": 0.01, "Ba": 0.02, "Nb": 0.32}, "threshold_shift_V": -2.407, "largest_force_left_eV_per_angstrom": 1.699, "dopants": {"Ba": {"effective_coordination_number": 5.56, "oxygen_bond_angstrom": 2.675, "share_of_its_oxygens_on_Si": 0.52, "share_of_its_oxygens_on_Hf": 0.42}, "Nb": {"effective_coordination_number": 4.72, "oxygen_bond_angstrom": 1.959, "share_of_its_oxygens_on_Si": 0.1, "share_of_its_oxygens_on_Hf": 0.6}}, "Si_O_Si_bridges": 47, "oxygens_on_one_Si": 4, "O_O_bonds": 0}, "structure_from_the_learned_potentials": {"cell_angstrom": [10.5, 10.5, 30.0], "elements": "O O O O Si O O Si Si Si O O Si O O O O Si Si O O O O O Si Si O Si O O O O O Si Si Si O Si Si Si Si O O O O O O Si O O O O O O O O O O Si Si Si O O Si O O Si O O O Si O O O Hf O O Hf O O O Hf O O Hf O Hf Hf O O O O Hf Hf Hf O O O Hf Hf O O O O O O O Hf Hf Hf Hf O O Hf Hf O O O O Hf O O Hf Hf O Hf O Hf O O O Hf O O O O O O Hf O O O O O Ba O Nb Ba O O O Ba O O O O Nb Ba O O Ba O Ba", "tags": "0100101111100111011011101001101010000000011100100110101000010000011011102121121212222122211211122112222222111111122211111211211212121212222212111111111111111111111", "positions_angstrom": [[6.782, 2.084, 7.687], [8.402, 8.919, 10.861], [2.41, 1.189, 8.484], [6.141, 0.869, 5.447], [1.876, 5.441, 12.473], [6.708, 7.78, 6.715], [5.497, 7.707, 11.952], [0.676, 0.762, 12.709], [0.164, 5.389, 10.006], [5.806, 8.755, 13.177], [3.095, 4.285, 12.647], [4.824, 8.987, 5.568], [7.979, 6.825, 7.134], [5.095, 2.35, 12.228], [4.79, 6.208, 9.9], [1.573, 5.506, 10.829], [10.348, 5.186, 8.369], [2.521, 0.341, 9.997], [8.492, 7.485, 10.072], [9.706, 1.882, 8.089], [1.445, 0.507, 11.265], [5.222, 8.033, 14.517], [9.876, 6.753, 10.514], [5.014, 4.557, 7.884], [5.364, 0.809, 11.537], [10.426, 5.354, 6.753], [1.465, 5.712, 6.302], [10.041, 3.658, 12.422], [2.197, 9.33, 9.472], [2.702, 5.34, 8.579], [8.545, 3.448, 12.852], [10.083, 3.88, 6.197], [0.449, 2.354, 12.681], [9.359, 0.531, 8.924], [7.016, 2.098, 6.074], [4.957, 0.007, 6.175], [5.346, 5.989, 5.625], [6.513, 0.741, 8.544], [1.21, 9.049, 8.207], [5.143, 7.518, 6.235], [9.977, 2.309, 6.543], [7.318, 6.444, 10.58], [9.665, 10.462, 12.666], [0.435, 4.853, 13.113], [9.336, 6.486, 6.258], [7.905, 10.429, 8.562], [3.932, 0.552, 10.688], [2.366, 6.455, 7.452], [0.948, 1.643, 6.208], [5.074, 10.136, 12.696], [6.101, 1.212, 10.01], [7.331, 5.355, 7.323], [0.88, 8.383, 15.829], [8.602, 1.874, 5.734], [4.093, 3.681, 10.245], [1.222, 7.476, 7.998], [6.362, 3.542, 5.674], [3.753, 7.246, 7.098], [2.174, 0.802, 6.888], [5.78, 6.378, 11.162], [5.979, 4.816, 6.604], [10.334, 9.829, 8.483], [5.356, 10.391, 7.773], [4.13, 4.898, 9.2], [1.809, 9.721, 6.86], [9.988, 4.083, 10.761], [4.407, 3.776, 11.855], [3.577, 0.885, 6.068], [9.194, 0.958, 10.458], [5.61, 4.935, 11.963], [8.472, 10.431, 11.556], [8.545, 7.534, 8.453], [7.654, 5.631, 22.726], [9.392, 1.677, 20.804], [2.402, 6.75, 23.023], [2.336, 6.98, 20.9], [2.458, 1.749, 20.847], [9.404, 1.499, 23.024], [9.491, 9.478, 20.429], [7.652, 8.158, 22.534], [6.122, 4.156, 17.03], [4.152, 4.167, 24.123], [4.144, 2.91, 22.54], [5.903, 8.123, 24.486], [2.402, 1.502, 23.024], [7.741, 6.762, 18.957], [5.904, 6.749, 23.018], [4.152, 9.416, 24.121], [2.405, 5.316, 24.553], [2.473, 0.664, 16.965], [2.377, 9.54, 20.527], [0.649, 8.157, 22.537], [7.568, 8.268, 20.385], [2.479, 0.522, 19.094], [4.253, 3.247, 20.4], [5.906, 5.315, 24.547], [0.65, 2.908, 22.542], [9.551, 0.542, 16.814], [5.954, 0.41, 19.332], [5.904, 1.499, 23.023], [9.403, 2.872, 24.495], [2.4, 8.124, 24.492], [5.902, 0.063, 24.55], [2.404, 0.065, 24.551], [4.152, 0.384, 22.731], [7.652, 2.907, 22.539], [2.45, 4.234, 20.501], [9.44, 5.646, 19.513], [7.75, 3.034, 20.376], [0.702, 3.068, 20.401], [4.16, 8.351, 20.396], [8.545, 7.207, 15.452], [7.148, 0.688, 12.048], [0.652, 9.412, 24.122], [7.653, 9.412, 24.12], [9.404, 0.062, 24.551], [7.565, 9.693, 18.897], [5.9, 9.564, 20.784], [5.843, 7.077, 20.836], [9.368, 0.441, 19.007], [9.398, 7.036, 20.957], [7.653, 0.382, 22.733], [2.396, 5.748, 19.078], [0.819, 10.261, 16.382], [9.402, 8.12, 24.489], [0.7, 8.392, 20.334], [0.519, 4.469, 18.841], [7.654, 4.165, 24.119], [5.932, 1.778, 20.891], [9.402, 5.314, 24.549], [6.846, 9.646, 16.293], [0.653, 4.164, 24.126], [3.688, 7.278, 18.799], [5.902, 2.875, 24.491], [0.529, 6.958, 18.88], [0.653, 0.381, 22.732], [0.655, 5.629, 22.733], [2.402, 2.874, 24.496], [9.405, 6.748, 23.02], [4.144, 8.159, 22.537], [0.672, 1.682, 18.96], [4.152, 5.633, 22.732], [6.102, 4.26, 20.284], [9.436, 4.214, 20.886], [7.498, 3.411, 10.51], [6.0, 6.85, 16.996], [6.88, 7.942, 15.726], [3.68, 3.267, 16.701], [7.362, 8.885, 13.592], [2.103, 6.795, 13.212], [7.63, 1.676, 18.854], [10.297, 7.994, 13.534], [4.273, 9.85, 18.822], [0.774, 9.714, 18.474], [4.221, 1.915, 18.878], [1.131, 0.232, 14.148], [6.243, 5.265, 18.425], [7.818, 1.094, 15.067], [4.285, 4.714, 18.82], [8.037, 4.345, 18.713], [0.114, 5.883, 16.354], [2.419, 5.522, 17.021], [3.447, 7.936, 16.431]]}, "structure_after_r2SCAN": {"cell_angstrom": [10.5, 10.5, 30.0], "elements": "O O O O Si O O Si Si Si O O Si O O O O Si Si O O O O O Si Si O Si O O O O O Si Si Si O Si Si Si Si O O O O O O Si O O O O O O O O O O Si Si Si O O Si O O Si O O O Si O O O Hf O O Hf O O O Hf O O Hf O Hf Hf O O O O Hf Hf Hf O O O Hf Hf O O O O O O O Hf Hf Hf Hf O O Hf Hf O O O O Hf O O Hf Hf O Hf O Hf O O O Hf O O O O O O Hf O O O O O Ba O Nb Ba O O O Ba O O O O Nb Ba O O Ba O Ba", "tags": "0100101111100111011011101001101010000000011100100110101000010000011011102121121212222122211211122112222222111111122211111211211212121212222212111111111111111111111", "positions_angstrom": [[6.782, 2.084, 7.687], [8.591, 8.968, 10.645], [2.41, 1.189, 8.484], [6.141, 0.869, 5.447], [2.025, 5.467, 12.346], [6.708, 7.78, 6.715], [5.636, 7.744, 11.912], [0.733, 0.851, 12.486], [0.181, 5.347, 9.989], [6.117, 8.866, 12.998], [3.142, 4.265, 12.618], [4.824, 8.987, 5.568], [7.979, 6.825, 7.134], [5.093, 2.384, 12.244], [4.808, 6.206, 9.9], [1.63, 5.442, 10.735], [10.348, 5.186, 8.369], [2.544, 0.364, 9.952], [8.562, 7.48, 10.058], [9.706, 1.882, 8.089], [1.323, 0.702, 10.968], [6.02, 8.137, 14.408], [9.942, 6.723, 10.495], [5.014, 4.557, 7.884], [5.387, 0.857, 11.534], [10.426, 5.354, 6.753], [1.465, 5.712, 6.302], [10.192, 3.719, 12.449], [2.227, 9.329, 9.456], [2.702, 5.34, 8.579], [8.75, 3.543, 13.054], [10.083, 3.88, 6.197], [0.646, 2.454, 12.735], [9.359, 0.531, 8.924], [7.016, 2.098, 6.074], [4.957, 0.007, 6.175], [5.346, 5.989, 5.625], [6.513, 0.741, 8.544], [1.21, 9.049, 8.207], [5.143, 7.518, 6.235], [9.977, 2.309, 6.543], [7.38, 6.426, 10.548], [9.757, 10.645, 12.59], [0.585, 4.975, 13.043], [9.336, 6.486, 6.258], [7.905, 10.429, 8.562], [3.876, 0.567, 10.786], [2.366, 6.455, 7.452], [0.948, 1.643, 6.208], [5.155, 10.126, 12.635], [5.973, 1.232, 9.945], [7.331, 5.355, 7.323], [1.301, 8.194, 15.208], [8.602, 1.874, 5.734], [4.105, 3.677, 10.226], [1.222, 7.476, 7.998], [6.362, 3.542, 5.674], [3.753, 7.246, 7.098], [2.174, 0.802, 6.888], [5.847, 6.386, 11.132], [5.979, 4.816, 6.604], [10.334, 9.829, 8.483], [5.356, 10.391, 7.773], [4.13, 4.898, 9.2], [1.809, 9.721, 6.86], [10.03, 4.066, 10.792], [4.447, 3.791, 11.82], [3.577, 0.885, 6.068], [9.104, 0.983, 10.445], [5.642, 4.952, 11.949], [8.393, 10.382, 11.696], [8.545, 7.534, 8.453], [8.193, 5.156, 21.911], [9.918, 1.212, 20.014], [2.941, 6.276, 22.208], [2.846, 6.522, 20.109], [3.022, 1.31, 20.045], [9.943, 1.024, 22.209], [9.921, 8.995, 19.657], [8.191, 7.683, 21.719], [6.584, 4.082, 16.269], [4.691, 3.692, 23.308], [4.683, 2.435, 21.725], [6.441, 7.648, 23.671], [2.941, 1.027, 22.209], [8.358, 6.257, 18.166], [6.443, 6.274, 22.203], [4.69, 8.941, 23.306], [2.944, 4.842, 23.738], [2.992, 0.318, 16.263], [2.903, 9.09, 19.795], [1.188, 7.682, 21.722], [8.107, 7.796, 19.561], [3.023, 0.084, 18.357], [4.78, 2.814, 19.612], [6.444, 4.84, 23.731], [1.189, 2.433, 21.727], [10.026, 0.338, 16.235], [6.424, 0.004, 18.371], [6.442, 1.024, 22.208], [9.942, 2.397, 23.679], [2.939, 7.649, 23.677], [6.441, -0.412, 23.734], [2.942, -0.41, 23.735], [4.691, -0.09, 21.916], [8.191, 2.432, 21.724], [2.966, 3.778, 19.723], [9.988, 5.129, 18.774], [8.252, 2.55, 19.61], [1.248, 2.627, 19.629], [4.678, 7.917, 19.568], [8.883, 7.771, 15.138], [7.122, 0.902, 11.915], [1.191, 8.938, 23.306], [8.192, 8.937, 23.304], [9.942, -0.413, 23.736], [8.124, 9.066, 17.841], [6.512, 9.1, 19.815], [6.368, 6.564, 19.909], [9.959, 0.003, 18.301], [9.933, 6.563, 20.158], [8.192, -0.092, 21.917], [2.89, 5.311, 18.306], [1.269, 10.058, 15.742], [9.941, 7.646, 23.674], [1.223, 7.946, 19.581], [1.044, 4.014, 18.081], [8.193, 3.69, 23.304], [6.473, 1.347, 20.047], [9.94, 4.84, 23.733], [6.771, 10.182, 16.083], [1.192, 3.689, 23.31], [4.065, 6.902, 17.991], [6.44, 2.4, 23.676], [1.04, 6.53, 18.132], [1.192, -0.094, 21.916], [1.194, 5.154, 21.917], [2.94, 2.399, 23.681], [9.943, 6.273, 22.204], [4.683, 7.684, 21.722], [1.203, 1.26, 18.191], [4.69, 5.158, 21.916], [6.655, 3.85, 19.509], [9.941, 3.725, 20.13], [7.563, 3.247, 10.734], [6.439, 6.926, 16.795], [7.355, 8.301, 15.952], [4.045, 2.917, 15.941], [7.676, 9.234, 12.862], [2.396, 6.852, 12.93], [8.191, 1.196, 18.062], [10.568, 8.152, 13.075], [4.726, 9.412, 18.061], [1.259, 9.316, 17.8], [4.769, 1.516, 18.067], [1.475, 0.096, 13.664], [6.77, 4.977, 17.824], [8.214, 1.898, 15.587], [4.789, 4.347, 18.1], [8.55, 3.854, 17.897], [0.452, 5.869, 15.744], [2.805, 5.129, 16.234], [3.82, 7.561, 15.642]]}, "run_times": ["melt and quench of 2 cells with the learned potential PET-MAD, 64 runs (163 atoms): 2,901 to 10,385 s each on 4 vCPUs (AMD EPYC, Intel Xeon).", "r²SCAN relaxation, 127 runs (163 atoms): 127 to 1,508 s each on 16 vCPUs (AMD EPYC, Intel Xeon).", "HSE06 single point, 4 runs (163 atoms): 476 to 915 s each on 16 vCPUs (AMD EPYC, Intel Xeon)."]}